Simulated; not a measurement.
{"formula": "Ir2B", "space_group": "P6_3/mmc", "property": "orbital make-up of the electronic states", "method": {"name": "r²SCAN, with Löwdin's projections of the states", "program": "our DFT code", "known_error": "In our tests on 61 crystals, our DFT code and VASP agreed within 0.05 eV on a centre and 1 point on a share nine times in ten, but another choice of orbitals often changes a share by 10 to 60% of itself, and typically moves a centre by 0.1 eV, or by 0.3 for an early metal's d and 0.7 for a metal's p."}, "notes": ["Our DFT code projects the states on free atoms' orbitals, made orthogonal by Löwdin's method, and our own script averages over energy, so counts and shares are approximate.", "A shell's centre is the mean energy of the middle 80% of its filled states, over all its element's atoms, and its marks are the means around their 10% and 90% points. Its count includes its share of the bonds, so a formally empty shell has one too.", "Energies are from the Fermi level, and states are counted down to −12 eV, or −17 for B 2p. A shell may have gaps between its marks, so its centre is a mean and needn't be a level. Weight in a distant band can pull a mark far out, and the centre too.", "Densities of states are of both spins, and are converged to about 5%, except beside narrow peaks and in dips. Those at the Fermi level are averaged over about 0.1 eV, so beside a steep edge they take in its tail.", "The rest of the states lies in shells that aren't named, such as most elements' outer s, or in no orbital, as between the atoms. Most metals' empty p shells aren't projected on, so their neighbours' counts and shares take in part of that weight.", "These states are calculated without spin–orbit coupling, which would split Ir 5d."], "structure": {"cell": {"a": 2.765, "c": 10.727}, "sites": [["Ir", "4f", "1/3", "2/3", 0.6124], ["B", "2c", "1/3", "2/3", 0.25]], "relaxed_in": "r²SCAN", "starting_structure": "a calculated one, made by putting other elements into a structure from the Materials Project or the Crystallography Open Database and relaxing it with the learned potential PET-OMat"}, "values": {"filled_shells": {"Ir 5d": {"electrons_per_atom": 7.8, "centre_eV": -3.94, "lower_mark_eV": -7.3, "upper_mark_eV": -0.8}, "B 2p": {"electrons_per_atom": 2.4, "centre_eV": -5.6, "lower_mark_eV": -9.1, "upper_mark_eV": -2.1}}, "states_at_the_fermi_level_per_eV_per_atom": 0.6, "mean_states_per_eV_per_atom_in_ranges_from_the_fermi_level": {"−1.5 to 0 eV": 0.65, "−0.3 to 0 eV": 0.68, "0 to 0.3 eV": 0.56, "0 to 1.5 eV": 0.49}, "shares_at_the_fermi_level_percent": {"Ir 5d": 89, "B 2p": 6, "the rest": 6}, "states_at_the_fermi_level_per_eV_per_atom_of_its_element": {"Ir 5d": 0.8, "B 2p": 0.1}}, "ground_state": {"method": "r²SCAN", "program": "our DFT code", "energy_above_hull_meV_per_atom": 47, "magnetic_order": "none"}, "notes_on_the_results": {"notes": ["Within 1.5 eV of the Fermi level the density of states, per eV and atom and averaged over about 0.1 eV, is highest (0.78) at −0.35 eV. Within 1.5 eV of the Fermi level it is lowest (0.40) at +1.05 eV.", "The remaining notes are on the crystal's structure and ground state.", "Another structure of this formula, one from our own calculations in space group P2_1/m, lies 47 meV per atom below the crystal."]}, "run_times": {"this_property": ["Our DFT code, r²SCAN single point with density of states (6 atoms, 900 k-points, 4,374-point k-mesh for the density of states): 12 s on 4 vCPUs (AMD EPYC)."]}}